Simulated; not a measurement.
{"formula": "NiPtZnAl", "space_group": "P4mm", "property": "orbital make-up of the electronic states", "method": {"name": "r²SCAN, with Löwdin's projections of the states", "program": "our DFT code", "known_error": "In our tests on 61 crystals, our DFT code and VASP agreed within 0.05 eV on a centre and 1 point on a share nine times in ten, but another choice of orbitals often changes a share by 10 to 60% of itself, and typically moves a centre by 0.1 eV, or by 0.3 for an early metal's d and 0.7 for a metal's p."}, "notes": ["Our DFT code projects the states on free atoms' orbitals, made orthogonal by Löwdin's method, and our own script averages over energy, so counts and shares are approximate.", "A shell's centre is the mean energy of the middle 80% of its filled states, over all its element's atoms, and its marks are the means around their 10% and 90% points. Its count includes its share of the bonds, so a formally empty shell has one too.", "In our tests against measurement (in arXiv:1505.05245 and arXiv:2007.11150), r²SCAN put the d states of Zn and Cd 1.6 to 3.2 eV too high.", "Energies are from the Fermi level, and states are counted down to −12 eV, or −17 for Zn 3d and Al 3p. A shell may have gaps between its marks, so its centre is a mean and needn't be a level. Weight in a distant band can pull a mark far out, and the centre too.", "Densities of states are of both spins, and are converged to about 5%, except beside narrow peaks and in dips. Those at the Fermi level are averaged over about 0.1 eV, so beside a steep edge they take in its tail.", "The rest of the states lies in shells that aren't named, such as most elements' outer s, or in no orbital, as between the atoms. Most metals' empty p shells aren't projected on, so their neighbours' counts and shares take in part of that weight.", "These states are calculated without spin–orbit coupling, which would split Pt 5d."], "values": {"filled_shells": {"Ni 3d": {"electrons_per_atom": 9.0, "centre_eV": -2.14, "lower_mark_eV": -3.7, "upper_mark_eV": -1.1}, "Pt 5d": {"electrons_per_atom": 9.2, "centre_eV": -4.2, "lower_mark_eV": -6.8, "upper_mark_eV": -2.2}, "Zn 3d": {"electrons_per_atom": 10.0, "centre_eV": -7.65, "lower_mark_eV": -8.1, "upper_mark_eV": -6.8}, "Al 3p": {"electrons_per_atom": 2.5, "centre_eV": -4.9, "lower_mark_eV": -8.8, "upper_mark_eV": -1.2}}, "states_at_the_fermi_level_per_eV_per_atom": 0.39, "mean_states_per_eV_per_atom_in_ranges_from_the_fermi_level": {"−1.5 to 0 eV": 0.41, "−0.3 to 0 eV": 0.39, "0 to 0.3 eV": 0.35, "0 to 1.5 eV": 0.3}, "shares_at_the_fermi_level_percent": {"Ni 3d": 37, "Pt 5d": 18, "Al 3p": 17, "Zn 3d": 1, "the rest": 28}, "states_at_the_fermi_level_per_eV_per_atom_of_its_element": {"Ni 3d": 0.57, "Pt 5d": 0.28, "Zn 3d": 0.009, "Al 3p": 0.26}}, "structure": {"cell": {"a": 2.858, "c": 6.347}, "sites": [["Ni", "1a", 0, 0, 0], ["Pt", "1a", 0, 0, 0.4813], ["Zn", "1b", 0.5, 0.5, 0.7653], ["Al", "1b", 0.5, 0.5, 0.221]], "relaxed_in": "r²SCAN", "starting_structure": "a calculated one from the Alexandria database"}, "ground_state": {"method": "r²SCAN", "program": "our DFT code", "energy_above_hull_meV_per_atom": 35, "magnetic_order": "none"}, "notes_on_the_results": {"notes": ["Within 1.5 eV of the Fermi level the density of states, per eV and atom and averaged over about 0.1 eV, is highest (1.22) at the lower end of that range. Within 1.5 eV of the Fermi level it is lowest (0.21) at the upper end of that range."]}, "run_times": {"this_property": ["Our DFT code, r²SCAN single point with density of states (4 atoms, 864 k-points, 5,819-point k-mesh for the density of states): 46 s on 4 vCPUs (Intel Xeon)."]}}